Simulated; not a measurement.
{"series": "Selective deposition: each precursor, with no inhibitor, on two surfaces. The first is bare Cu(111), and the second is α-cristobalite SiO₂(101) with 4.9 Si–H per nm²", "what_changes": "the precursor", "about": "These values are gathered from the members' own records, and the series may have further members that aren't given here. A pair of members is compared in the methods that have both. The methods disagree on it if two put it in opposite orders, each by more than any stated margin, and it's otherwise too close to tell if one is within that margin. Signs are counted likewise. A percentage is null where the mean size is within the margin. Agreement between methods doesn't show that they're right.", "quantities": [{"quantity": "the precursor's binding energy on the first clean surface less that on the second, in eV, which is negative where the first binds it more strongly", "methods_and_checks": ["Plane-wave PAW DFT, on periodic slabs. Learned potentials quenched any glass and proposed the poses and paths, and r²SCAN+rVV10 refined the lowest, so it gives the structures, bond lengths and charges. The other functionals' energies are single points on those structures, with hybrids only where the slab has a gap. A lower pose or path may exist, and only a few sorts of first reaction were searched. This method's transition states missed our check against measurements: r²SCAN+rVV10 put 18 of 19, mostly of small molecules on silicon and metals, lower against the gas than experiments do, and was off by 0.38 eV on average (76% of their mean size, or 3.7 decades in a rate at 250 °C), and rev-vdW-DF2 by 0.30 eV (59%). A second check judged r²SCAN+rVV10's mean errors by pass marks that we fixed beforehand. Its measurements are mostly of small molecules, and its desorptions mostly of weakly bound ones, near 200 K. The 55 free-energy barriers to desorption from metals were 22% off, mostly too high, which passes, but is no better than guessing one value for all (rev-vdW-DF2 was 30% off, mostly too low, and misses). Without Au and Ag r²SCAN+rVV10's error is 32%, which would miss. The 31 on bare oxides and graphite were 18% off, which passes (rev-vdW-DF2 was 29% off, and misses). The 20 prefactors of desorption were 1.5 decades off, mostly too high, which only just passes, but is no better than guessing one value for all. The 16 free-energy barriers to a first reaction on metals were 26% off, mostly too low, which misses (rev-vdW-DF2 was 26% off, mostly too low, and misses). The 14 free-energy barriers to a layer's decomposition on metals were 51% off, mostly too high, which misses, and is no better than guessing one value for all (rev-vdW-DF2 was 50% off, and misses). The worst was four times too high, in a perfect layer that left its fragments no free site, and 3 more layers gave no value. The 10 chances that a precursor reacts at a collision were 4.2 decades off, too high in 8, which misses, and is no better than guessing one value for all (rev-vdW-DF2 was 4.0 decades off, too high in 8, and misses). About half of those references are our estimates from the dose that saturates a face, whereas the calculation is for its best site. The 12 chances that H₂ or CH₄ reacts at a collision with a metal were 1.6 decades off, too high in 12, which passes (rev-vdW-DF2 was 1.0 decades off, too high in 10, and passes). The 43 full layers' densities were 27% off, which misses. On metals the outcome was right for 42 of 43 molecules that react on heating, and 18 of 27 that leave whole, which misses. Another 5 of its slowest cases hadn't ended. No rate was checked for a precursor of Mo, Ru or Hf, on a native oxide, or for any precursor on a layer. These are calculated steps on ideal slabs, and no forecast of whether or where a film grows, even where the methods agree. A rule that we built on such steps called 22 of 50 published cases of selective deposition rightly (44%), where always saying “no selectivity” gets 25."], "members": [{"member": "Hf(MeCp)₂Me(OMe) [methoxo(methyl)bis(methylcyclopentadienyl)hafnium]", "r²SCAN+rVV10": -0.58, "rev-vdW-DF2": -0.31, "optB88-vdW": -0.23}, {"member": "Hf(NEtMe)₄ [tetrakis(ethylmethylamido)hafnium]", "r²SCAN+rVV10": -1.25, "rev-vdW-DF2": -0.71, "optB88-vdW": -0.58}, {"member": "HfCl₄ [hafnium tetrachloride]", "r²SCAN+rVV10": -0.85, "rev-vdW-DF2": -0.39, "optB88-vdW": -0.27}, {"member": "HfCp(NMe₂)₃ [(cyclopentadienyl)tris(dimethylamido)hafnium]", "note": "Its binding on Cu(111) has these doubts. The bound molecule comes within 2.3 Å of its periodic image, so its energy includes that contact.", "r²SCAN+rVV10": -0.73, "rev-vdW-DF2": -0.24, "optB88-vdW": -0.17}], "agreement": {"margin": 0.05, "all methods": {"on_each_member's_sign": {"agree": 4, "disagree": 0}, "on_each_pair's_order": {"agree": 4, "disagree": 1, "too_close_to_tell": 1}}, "rev-vdW-DF2 against r²SCAN+rVV10": {"on_each_member's_sign": {"agree": 4, "disagree": 0}, "on_each_pair's_order": {"agree": 5, "disagree": 1}, "mean_difference": 0.44, "mean_absolute_difference_as_percent_of_the_mean_size": 51.6, "mean_absolute_difference_in_changes_between_members_as_percent_of_their_mean_size": 39.4}, "optB88-vdW against r²SCAN+rVV10": {"on_each_member's_sign": {"agree": 4, "disagree": 0}, "on_each_pair's_order": {"agree": 4, "disagree": 1, "too_close_to_tell": 1}, "mean_difference": 0.54, "mean_absolute_difference_as_percent_of_the_mean_size": 63.3, "mean_absolute_difference_in_changes_between_members_as_percent_of_their_mean_size": 46.0}}}]}